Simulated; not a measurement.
{"formula": "Cs2KPuBr6", "space_group": "Fm-3m", "property": "effective masses", "method": {"name": "r²SCAN+rVV10 without spin–orbit coupling or phonons, as the bare bands' conductivity masses, averaged over each edge's carriers at 300 K", "program": "The DFT code and BoltzTraP2 26.3.1"}, "notes": ["The distance to the next band is the least at one k-point, among the states within 0.1 eV of the edge.", "The masses are averaged over magnetic domains.", "A density-of-states mass is that of one band with both spins which would hold as many carriers.", "The moments are held in their order, which a real crystal may have lost at 300 K. Another order, even of nearly the same energy, can halve or double a heavy mass.", "Values are capped at 50 mₑ. A heavier mass is only rough, and the interpolation's noise can make it far too light.", "In reality an actinide's 5f bands are much changed by spin–orbit coupling and by correlation, which are left out, so the figures for any edge that is made of them are only a rough guide.", "Coordinates of k are in the reciprocal axes of the conventional cell.", "The remaining notes are on the crystal's structure and ground state.", "A partly filled 5f shell has several states in r²SCAN, and a calculation can end in one that is up to 0.1 eV per atom above the lowest, with another gap and another ranking of the magnetic orders.", "r²SCAN puts the filled 5f levels of plutonium too high and the empty ones too low, so the real gap may be much wider than r²SCAN's, as it was by 1.5 to 2 eV in our tests of three dioxides.", "With spin–orbit coupling a gap in r²SCAN+rVV10 is usually too narrow, so it needn't be nearer the real one than the gap without.", "r²SCAN+rVV10 can choose the wrong magnetic order, or give one to a crystal that really has none."], "caution": "Some of these results are doubtful; see the notes after them.", "structure": {"cell": {"a": 11.784}, "sites": [["Cs", "8c", 0.25, 0.25, 0.25], ["K", "4a", 0, 0, 0], ["Pu", "4b", 0.5, 0.5, 0.5], ["Br", "24e", 0.2591, 0, 0]], "relaxed_in": "r²SCAN+rVV10", "starting_structure": "a guess, made by putting other elements into another crystal's structure, and relaxing or resizing it with learned potentials"}, "values": {"electron_mass_mₑ": 42, "electron_density_of_states_mass_mₑ": 17, "effective_density_of_conduction_states_at_300_K_per_cm3": 1.7e+21, "conduction_bottom_at": "near k = (0.54, 0.54, 0.09)", "distance_to_the_next_conduction_band_of_its_spin_eV": 0.0, "distance_to_the_conduction_bottom_of_the_other_spin_eV": 1.67, "hole_mass_mₑ": "over 50", "hole_density_of_states_mass_mₑ": 21, "effective_density_of_valence_states_at_300_K_per_cm3": 2.4e+21, "valence_top_at": "W", "distance_to_the_next_valence_band_of_its_spin_eV": 0.23, "distance_to_the_valence_top_of_the_other_spin_eV": 1.95}, "ground_state": {"method": "r²SCAN+rVV10", "program": "dft", "energy_above_hull_meV_per_atom": 36, "magnetic_order": "ferromagnetic", "kind_of_order_is_decided_in_this_method": false}, "notes_on_the_results": {"notes": ["The valence band comes within 0.02 eV of its top at a point near k = (0.54, 0.54, 0.09) too.", "Holes, whose edge lies at W: 29000 mₑ in all directions. Their band comes within 0.02 eV of that edge at a point near k = (0.54, 0.54, 0.09), where the gap counts as direct. Their density-of-states mass, that of one band with both spins which would hold as many carriers as all their valleys do, is 20.7 mₑ. At the edge's own wavevector, the next band of its spin lies 0.26 eV lower. Among the states within 0.1 eV of the edge, that vertical distance falls to about 0.23 eV. The other spin's edge lies about 1.95 eV lower.", "HSE06 puts the conduction bottom near k = (0.5, 0.5, 0), so the electrons' masses may differ from these.", "HSE06 puts the valence top at Γ, so the holes' masses may differ from these.", "The gap of these bands, 1.13 eV, is well under HSE06's, 3.54, so their edges may be other states than the real ones, or have other shapes.", "The remaining notes are on the crystal's structure and ground state.", "The ground state's moments on plutonium are the spins alone, without the orbital moments that spin–orbit coupling brings. The real moments on plutonium, and their order, may be quite different, or they may vanish.", "The magnetic order is undecided, since the lowest states are too close to rank with confidence.", "A distortion to a lower symmetry strains the crystal by up to 0.3%, which is averaged out in the structure that is given."], "on_the_method": {"known_error": "We have no test on magnets or on bands as narrow as its electrons' and holes', whose masses depend strongly on the functional, and whose real carriers often hop as small polarons."}}, "run_times": {"this_property": ["r²SCAN+rVV10 single point with band energies, 5 runs (10 atoms, 5×5×5 k-mesh, spin-polarised): from 32 s (bands at 1 k-point) to 2.0 min (bands at 320 k-points) on 16 vCPUs (Intel Xeon), summing to 6.1 min.", "BoltzTraP2, band interpolation and Boltzmann transport (10 atoms, 6 bands, 51 irreducible k-points): 4 s on 4 vCPUs (AMD EPYC).", "Together these used 98 vCPU-minutes."]}}